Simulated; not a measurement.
{"material": "amorphous Ge₂₇S₅₀Te₂₃", "nominal_atomic_percent": {"Ge": 27.0, "S": 50.0, "Te": 23.0}, "how_its_cells_were_made": "A learned potential (a NEP) cooled 6 melts of about 100 atoms (starting temperature 1200 K) at 0.7 K/ps, under 0.3 GPa, and another, PET-MAD, annealed them. VASP, in r²SCAN+rVV10 without spin, then relaxed each glass's atoms and volume at 0 K. The melts were cooled under a load, which was chosen to bring six trial glasses near their measured densities. So fast a quench leaves more disorder than a real glass has, and the composition may really crystallise or unmix.", "cell": "Number 3 of 6. One cell's values scatter about the glass's.", "atoms_in_the_cell": {"Ge": 27, "S": 50, "Te": 23}, "structure": {"method": "A learned potential's quench, last relaxed in r²SCAN+rVV10 by our DFT code.", "cubic_cell_side_angstrom": 14.419, "positions_angstrom": {"Ge": [[11.31, 14.37, 4.05], [2.98, 1.86, 5.89], [3.57, 10.79, 2.96], [1.47, 5.75, 9.86], [5.81, 3.21, 4.0], [11.84, 9.14, 10.21], [3.92, 5.08, 5.91], [4.15, 7.69, 11.09], [13.83, 8.09, 4.17], [1.52, 10.77, 5.1], [6.75, 3.39, 0.66], [5.34, 10.79, 10.09], [2.11, 2.43, 9.28], [6.19, 6.34, 13.39], [8.56, 1.35, 7.81], [8.12, 0.48, 10.66], [0.82, 0.49, 11.89], [9.41, 1.47, 14.01], [13.36, 12.09, 10.9], [12.61, 6.36, 9.62], [13.7, 3.41, 10.85], [9.18, 2.53, 5.13], [9.96, 13.35, 1.06], [5.47, 6.83, 7.66], [6.5, 10.06, 7.52], [11.38, 11.33, 12.78], [0.33, 14.11, 5.0]], "S": [[14.35, 6.06, 8.26], [9.57, 1.81, 11.83], [13.15, 7.7, 11.32], [2.16, 7.85, 10.16], [11.08, 7.69, 8.67], [5.75, 4.68, 7.15], [9.76, 3.14, 7.22], [8.99, 3.27, 0.81], [10.42, 11.26, 0.35], [5.77, 2.0, 2.12], [2.03, 3.87, 6.0], [8.07, 14.18, 0.14], [11.54, 13.21, 11.62], [7.07, 8.05, 6.7], [5.2, 1.84, 5.64], [5.87, 7.03, 9.86], [8.09, 0.68, 5.72], [9.22, 7.42, 14.34], [14.36, 2.55, 8.92], [4.34, 10.07, 8.23], [6.92, 1.81, 9.29], [7.85, 4.11, 4.23], [0.7, 8.83, 5.86], [12.96, 10.76, 9.15], [3.75, 10.67, 5.18], [4.49, 4.99, 3.76], [4.9, 12.94, 10.37], [13.44, 1.78, 12.32], [10.87, 2.16, 3.75], [3.16, 4.42, 9.3], [0.61, 13.37, 10.26], [11.32, 0.57, 0.39], [2.26, 0.57, 4.25], [4.61, 9.72, 11.94], [9.63, 13.09, 3.22], [10.22, 9.84, 11.57], [0.69, 12.36, 6.38], [13.57, 10.84, 12.76], [3.49, 7.12, 6.69], [6.32, 5.55, 1.06], [7.45, 10.43, 9.53], [2.94, 0.89, 7.91], [13.59, 1.09, 6.18], [4.03, 6.34, 12.86], [2.63, 1.64, 11.3], [1.29, 13.98, 13.86], [0.58, 4.98, 11.76], [1.34, 11.19, 2.9], [11.74, 4.38, 10.28], [9.52, 14.18, 9.05]], "Te": [[6.99, 11.23, 1.31], [10.05, 5.94, 12.65], [5.06, 12.85, 2.39], [12.62, 4.31, 0.73], [13.46, 7.02, 0.31], [2.19, 3.47, 0.45], [7.39, 8.6, 13.23], [7.58, 4.72, 11.79], [4.26, 8.55, 1.86], [0.94, 7.37, 2.15], [5.8, 2.68, 12.83], [12.7, 5.89, 5.05], [10.5, 6.24, 3.5], [6.76, 9.07, 2.96], [13.47, 13.7, 2.78], [0.19, 3.48, 2.34], [10.0, 8.77, 4.75], [9.77, 11.38, 6.56], [12.13, 9.92, 3.46], [3.12, 0.91, 0.34], [7.15, 11.94, 5.93], [6.58, 13.3, 12.09], [11.63, 13.74, 6.53]]}}, "density": {"method": "The volume that VASP's r²SCAN+rVV10 gave after the learned potential's quench.", "known_error": "It was about 4% under the measured density in 32 chalcogenide glasses and films.", "g_per_cm3": 3.6}, "thermal_conductivity": {"method": "Calculated by the harmonic theory of Allen and Feldman, in r²SCAN+rVV10 without spin, by our plane-wave PAW DFT code. That relaxed the cell's atoms again at its volume, to 0.003 eV/Å, and found its force constants by perturbation theory, at 300 eV and Γ. They were interpolated to 4×4×4 wavevectors. The long-ranged forces of the Born charges are left out in this cell, where the filled and empty levels at that k-point, which may be a defect's, lie within 0.5 eV, and the levels there are smeared by 0.05 eV. A mode's diffusivity sums its couplings to the others by the heat flux, and we gave that sum's delta function a Gaussian's standard deviation of 0.51 meV, which is four spacings of the lower half of the modes. The modes have Bose–Einstein statistics, and the structure is frozen at every temperature. Anharmonicity, the long free paths of sound waves, any electrons' heat and a film's interfaces are left out.", "known_error": "It usually reads low, and it failed its check on changes. For about 35 chalcogenide glasses and films at room temperature, it gave a median of about 0.75 of the measured value, and 0.6 to 1.15 for eight in ten. Most bulk selenides read about 0.7, as did Ge₂Sb₂Te₅, the best-measured film, while one laboratory's films and two Te-rich glasses mostly read high. It followed the changes among bulk Ge–Ga–Se glasses, but among like tellurides it did worse than assuming none. Other temperatures are unchecked, and many such glasses soften or crystallise below 600 K.", "cautions": ["Some of these results are doubtful; see the notes after them."], "at_300_k_w_per_m_k": 0.141, "along_x_y_and_z_at_300_k_w_per_m_k": [0.122, 0.173, 0.128], "by_temperature_w_per_m_k": {"100 K": 0.12, "150 K": 0.13, "200 K": 0.136, "250 K": 0.139, "300 K": 0.141, "400 K": 0.143, "500 K": 0.144, "600 K": 0.145}, "notes_on_the_results": {"cautions": ["In this cell, some interpolated modes away from Γ are imaginary, and are left out."]}}, "run_times": ["r²SCAN+rVV10 relaxation, perturbation theory and Allen–Feldman sums in our DFT code (100 atoms): 646 s on 16 vCPUs (AMD EPYC)."]}